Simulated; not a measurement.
{"material": "amorphous SiO₂/largely crystalline HfO₂ with an oxide layer of 75% Rb and 25% Ta", "family": "dipole layers between amorphous silica and largely crystalline hafnia", "design": {"dopant": "Ta", "codopant": "Rb", "share": 75}, "added_cations_1e14_per_cm2": {"Rb": 5.44, "Ta": 1.81}, "method": "Learned potentials made this structure. NEP89 quenched the two films, and PET-MAD relaxed them, and then, with every mass set to 25 u, melted the middle of the stack at 5000 K, held it at 3200 K for 4.5 ps, cooled it to 1400 K in 9 ps and then to 100 K, and relaxed it. r²SCAN at 500 eV (PAW, Γ point, dipole correction) then relaxed it for up to 12 steps, towards 0.12 eV/Å. Atoms tagged 0 stayed where the potentials put them, and those tagged 2 moved as one body. The undoped stacks' and crystalline oxides' values were calculated beforehand in the DFT code, with the same PAW files. A threshold shift is the vacuum step of a blank, which is the same stack with a layer of HfO₂, less this stack's.", "check_against_measurements": "This method missed its check: for six elements, differences between mean shifts were 0.32 V off, where 0.25 was allowed and predicting no change gives 0.44. That supports a large change's direction, and not its size. The other quantities are unchecked. No measured shift was compared for Rb.", "limits": "There is no silicon channel, gate metal or fixed charge, and the layer was put at the interface by hand. The potentials have no explicit long-range electrostatics. PET-MAD's energies favour large dipoles more than r²SCAN's do, so it probably exaggerates differences between layers. The slab's free faces can set its gap. The melt's height is fixed by an assumed volume for each oxide, which the added thickness mostly repeats.", "note": "This is one small glass. Its step scatters from glass to glass by 0.6 to 1.2 V, depending on the layer, so only the mean of many is a prediction. A state's shares are as the DFT code divides it among the atoms, and another division would give other shares.", "zero_of_the_shifts": "The blank only adds HfO₂ to HfO₂, which should shift nothing, yet its vacuum step lies 0.26 ± 0.05 V from that of the stack with no layer, for an unknown cause. So the zero of these shifts is unsure by about that much, and those from the blank were mostly more negative than the measured ones.", "threshold_shift_of_all_cells_V": {"mean": -1.514, "standard_error": 0.102, "cells": 122, "mean_from_the_stack_with_no_layer": -1.242}, "r2SCAN": {"vacuum_step_hafnia_less_silica_eV": 1.481, "slab_gap_eV": 2.782, "highest_filled_state_shares": {"Si": 0.0, "O": 0.9, "Hf": 0.06, "Ta": 0.0, "Rb": 0.04}, "lowest_empty_state_shares": {"Si": 0.25, "O": 0.7, "Hf": 0.0, "Ta": 0.0, "Rb": 0.05}, "threshold_shift_V": -3.333, "largest_force_left_eV_per_angstrom": 0.055, "dopants": {"Rb": {"effective_coordination_number": 5.42, "oxygen_bond_angstrom": 2.886, "share_of_its_oxygens_on_Si": 0.67, "share_of_its_oxygens_on_Hf": 0.27}, "Ta": {"effective_coordination_number": 4.47, "oxygen_bond_angstrom": 1.912, "share_of_its_oxygens_on_Si": 0.11, "share_of_its_oxygens_on_Hf": 0.67}}, "Si_O_Si_bridges": 46, "oxygens_on_one_Si": 4, "O_O_bonds": 0}, "structure_from_the_learned_potentials": {"cell_angstrom": [10.5, 10.5, 29.0], "elements": "Si Si Si O O O O O Si O O O O O O O O O Si O Si O O O Si O O O O O Si O Si O O Si Si O Si Si Si O O O Si O O O Si O O Si O Si Si O O O O O O O O Si O O O Si Si O Si Si Hf O O Hf Hf O Hf O O O O O O Hf O Hf O Hf Hf O O Hf Hf O O O O Hf O O Hf O O O O Hf Hf Hf O Hf O O O O O Hf O O O O O Hf O Hf Hf O Hf O O O Hf O Hf O O O O O Hf O O O O O Ta O O Rb O Rb Rb O Rb Rb O O Rb Ta", "tags": "1010001100100101101101001010101101011000111101100110110100011001010110001221222122211212222212121222111211211122111121211121212211112222212111211111111111111111", "positions_angstrom": [[5.744, 8.12, 11.174], [5.356, 6.507, 5.643], [5.755, 1.274, 8.886], [4.18, 5.397, 5.482], [1.628, 4.806, 5.41], [1.114, 8.47, 7.577], [5.159, 1.922, 10.287], [5.122, 3.95, 12.054], [8.049, 5.33, 5.855], [6.78, 2.412, 8.308], [0.658, 1.959, 12.47], [6.089, 2.103, 5.791], [2.906, 4.525, 7.706], [6.112, 1.677, 12.852], [0.042, 10.028, 5.778], [9.68, 3.872, 11.493], [6.06, 6.499, 11.53], [6.75, 5.894, 5.049], [3.152, 5.541, 8.941], [7.119, 8.913, 11.619], [1.043, 8.726, 5.985], [5.541, 7.964, 9.521], [2.514, 9.02, 5.425], [9.442, 9.755, 8.111], [0.15, 1.911, 9.235], [4.476, 9.098, 7.329], [4.489, 8.739, 11.854], [7.927, 3.803, 6.363], [9.037, 0.243, 12.311], [8.487, 1.21, 6.56], [0.685, 3.32, 11.561], [0.153, 0.649, 10.262], [0.017, 8.71, 8.735], [1.578, 4.426, 12.301], [3.513, 2.834, 5.769], [0.064, 0.559, 11.902], [8.619, 3.721, 10.252], [0.571, 7.324, 5.324], [4.574, 1.642, 6.142], [4.758, 7.742, 8.163], [5.936, 2.575, 11.591], [9.202, 2.58, 9.248], [6.406, 10.378, 8.953], [7.261, 3.325, 10.929], [0.358, 5.767, 5.763], [1.182, 2.922, 10.025], [0.835, 8.71, 10.127], [5.62, 6.753, 7.225], [9.351, 6.058, 8.289], [1.932, 5.671, 10.027], [8.749, 5.073, 9.393], [4.083, 9.208, 5.748], [4.474, 5.154, 9.792], [2.111, 5.82, 11.635], [9.804, 0.37, 6.982], [9.558, 7.451, 9.008], [4.896, 7.964, 5.024], [0.142, 5.61, 7.384], [4.504, 1.344, 7.747], [9.717, 7.554, 16.335], [3.606, 5.97, 12.146], [0.369, 1.413, 7.687], [4.37, 0.25, 5.324], [4.918, 5.383, 11.364], [9.456, 5.36, 5.028], [1.311, 7.092, 12.214], [3.315, 7.041, 8.329], [0.542, 8.405, 11.71], [8.338, 9.25, 12.588], [8.207, 6.273, 7.175], [3.06, 4.377, 6.083], [7.349, 2.369, 6.771], [6.212, 7.589, 18.4], [9.88, 5.22, 23.92], [6.383, 8.027, 23.975], [8.16, 10.332, 19.814], [1.133, 9.178, 23.544], [9.882, 10.47, 23.921], [8.13, 3.928, 23.549], [9.888, 3.843, 20.241], [1.132, 7.708, 22.154], [1.13, 5.184, 21.962], [2.88, 5.22, 23.916], [2.456, 1.433, 16.504], [6.438, 2.445, 16.347], [2.882, 1.344, 22.446], [2.838, 1.104, 20.201], [8.134, 9.177, 23.549], [6.378, 2.778, 23.976], [6.381, 1.341, 22.451], [1.131, 3.928, 23.544], [8.129, 2.457, 22.162], [6.374, 3.86, 19.791], [2.882, 6.594, 22.446], [8.094, 5.04, 19.778], [4.64, 10.434, 21.963], [6.392, 1.001, 20.336], [2.882, 8.03, 23.971], [4.637, 5.184, 21.964], [4.632, 3.928, 23.546], [4.664, 1.109, 18.352], [2.884, 6.344, 20.316], [1.116, 10.213, 19.912], [8.132, 7.707, 22.16], [4.496, 8.847, 18.257], [10.031, 10.431, 15.868], [8.131, 5.181, 21.966], [2.911, 7.654, 18.77], [9.929, 7.6, 18.606], [2.871, 2.34, 18.484], [4.634, 7.708, 22.158], [9.879, 1.342, 22.449], [9.964, 9.015, 20.082], [1.071, 3.542, 18.263], [1.191, 6.445, 18.33], [1.315, 9.007, 18.066], [8.131, 10.432, 21.966], [6.344, 2.41, 18.2], [6.381, 5.218, 23.923], [9.87, 1.1, 20.364], [2.859, 3.817, 20.052], [4.421, 3.599, 18.1], [1.13, 10.433, 21.962], [9.825, 2.5, 18.78], [9.885, 8.03, 23.972], [4.705, 10.262, 19.801], [4.635, 9.178, 23.547], [1.129, 2.457, 22.155], [1.146, 4.94, 19.826], [8.38, 3.797, 18.183], [6.853, 8.304, 16.542], [9.92, 6.335, 20.254], [6.383, 6.592, 22.45], [4.632, 2.459, 22.157], [9.881, 6.593, 22.448], [6.382, 10.468, 23.925], [2.883, 10.471, 23.914], [6.302, 6.347, 20.237], [2.88, 2.78, 23.97], [6.526, 9.065, 19.716], [4.622, 4.898, 19.755], [2.848, 9.066, 20.179], [9.882, 2.78, 23.973], [0.858, 0.985, 18.36], [8.114, 6.633, 18.441], [8.073, 9.184, 14.175], [1.334, 10.399, 16.556], [8.136, 1.274, 18.422], [4.532, 6.347, 18.264], [7.262, 9.053, 6.797], [2.237, 9.261, 15.5], [4.376, 3.026, 14.869], [8.312, 2.197, 14.523], [1.025, 9.828, 12.365], [3.241, 10.358, 10.205], [4.945, 9.775, 14.442], [9.514, 8.188, 12.137], [8.738, 9.294, 18.002], [1.528, 6.609, 15.246], [8.595, 8.954, 16.104]]}, "structure_after_r2SCAN": {"cell_angstrom": [10.5, 10.5, 29.0], "elements": "Si Si Si O O O O O Si O O O O O O O O O Si O Si O O O Si O O O O O Si O Si O O Si Si O Si Si Si O O O Si O O O Si O O Si O Si Si O O O O O O O O Si O O O Si Si O Si Si Hf O O Hf Hf O Hf O O O O O O Hf O Hf O Hf Hf O O Hf Hf O O O O Hf O O Hf O O O O Hf Hf Hf O Hf O O O O O Hf O O O O O Hf O Hf Hf O Hf O O O Hf O Hf O O O O O Hf O O O O O Ta O O Rb O Rb Rb O Rb Rb O O Rb Ta", "tags": "1010001100100101101101001010101101011000111101100110110100011001010110001221222122211212222212121222111211211122111121211121212211112222212111211111111111111111", "positions_angstrom": [[5.81, 8.034, 11.165], [5.356, 6.507, 5.643], [5.78, 1.234, 8.839], [4.18, 5.397, 5.482], [1.628, 4.806, 5.41], [1.114, 8.47, 7.577], [5.214, 1.819, 10.26], [5.091, 3.862, 11.976], [8.049, 5.33, 5.855], [6.78, 2.412, 8.308], [0.624, 1.907, 12.449], [6.089, 2.103, 5.791], [2.906, 4.525, 7.706], [6.228, 1.627, 12.77], [0.042, 10.028, 5.778], [9.695, 3.875, 11.485], [6.115, 6.402, 11.458], [6.75, 5.894, 5.049], [3.16, 5.537, 8.935], [7.23, 8.824, 11.31], [1.043, 8.726, 5.985], [5.483, 7.974, 9.532], [2.514, 9.02, 5.425], [9.442, 9.755, 8.111], [0.165, 1.883, 9.242], [4.476, 9.098, 7.329], [4.641, 8.654, 11.977], [7.927, 3.803, 6.363], [9.031, 0.155, 12.234], [8.487, 1.21, 6.56], [0.684, 3.279, 11.563], [0.191, 0.599, 10.232], [0.017, 8.71, 8.735], [1.608, 4.372, 12.292], [3.513, 2.834, 5.769], [0.06, 0.495, 11.872], [8.64, 3.714, 10.248], [0.571, 7.324, 5.324], [4.574, 1.642, 6.142], [4.758, 7.742, 8.163], [5.985, 2.534, 11.54], [9.213, 2.544, 9.273], [6.469, 10.353, 8.765], [7.245, 3.362, 10.857], [0.358, 5.767, 5.763], [1.192, 2.895, 10.028], [0.861, 8.651, 10.115], [5.62, 6.753, 7.225], [9.351, 6.058, 8.289], [1.936, 5.625, 10.01], [8.774, 5.052, 9.372], [4.083, 9.208, 5.748], [4.495, 5.12, 9.74], [2.139, 5.768, 11.618], [9.804, 0.37, 6.982], [9.546, 7.457, 8.988], [4.896, 7.964, 5.024], [0.142, 5.61, 7.384], [4.504, 1.344, 7.747], [9.546, 6.962, 15.887], [3.642, 5.928, 12.086], [0.369, 1.413, 7.687], [4.37, 0.25, 5.324], [4.945, 5.314, 11.318], [9.456, 5.36, 5.028], [1.336, 7.031, 12.192], [3.315, 7.041, 8.329], [0.566, 8.347, 11.706], [8.31, 9.16, 12.432], [8.207, 6.273, 7.175], [3.06, 4.377, 6.083], [7.349, 2.369, 6.771], [6.051, 6.973, 17.991], [9.713, 4.624, 23.481], [6.216, 7.43, 23.536], [8.013, 9.732, 19.4], [0.966, 8.582, 23.106], [9.715, 9.874, 23.482], [7.963, 3.331, 23.11], [9.718, 3.24, 19.806], [0.965, 7.112, 21.715], [0.963, 4.587, 21.523], [2.713, 4.624, 23.477], [2.327, 0.834, 16.062], [6.204, 1.629, 16.016], [2.715, 0.748, 22.007], [2.658, 0.494, 19.778], [7.966, 8.581, 23.11], [6.211, 2.181, 23.537], [6.214, 0.745, 22.012], [0.964, 3.332, 23.105], [7.962, 1.86, 21.724], [6.212, 3.268, 19.392], [2.715, 5.998, 22.007], [7.932, 4.434, 19.345], [4.473, 9.837, 21.524], [6.224, 0.416, 19.864], [2.715, 7.434, 23.532], [4.47, 4.588, 21.525], [4.465, 3.331, 23.107], [4.457, 0.472, 17.946], [2.727, 5.73, 19.867], [0.952, 9.606, 19.494], [7.965, 7.111, 21.721], [4.342, 8.238, 17.83], [9.95, 9.831, 15.438], [7.964, 4.584, 21.527], [2.749, 7.056, 18.34], [9.778, 6.993, 18.191], [2.708, 1.733, 18.078], [4.467, 7.112, 21.719], [9.712, 0.745, 22.01], [9.793, 8.403, 19.674], [0.903, 2.944, 17.82], [1.03, 5.837, 17.895], [1.134, 8.394, 17.674], [7.964, 9.835, 21.527], [6.162, 1.747, 17.876], [6.214, 4.622, 23.484], [9.725, 0.497, 19.92], [2.689, 3.204, 19.614], [4.273, 2.984, 17.686], [0.963, 9.837, 21.523], [9.67, 1.901, 18.356], [9.718, 7.433, 23.533], [4.535, 9.632, 19.387], [4.468, 8.582, 23.108], [0.962, 1.86, 21.716], [0.982, 4.335, 19.396], [8.211, 3.19, 17.742], [6.716, 7.685, 16.139], [9.767, 5.728, 19.811], [6.216, 5.995, 22.011], [4.465, 1.862, 21.718], [9.714, 5.996, 22.009], [6.215, 9.872, 23.486], [2.716, 9.874, 23.476], [6.126, 5.756, 19.787], [2.712, 2.184, 23.531], [6.378, 8.475, 19.271], [4.452, 4.301, 19.328], [2.691, 8.45, 19.754], [9.715, 2.183, 23.534], [0.72, 0.377, 17.922], [7.963, 6.034, 18.019], [7.812, 8.993, 13.934], [1.213, 9.792, 16.159], [8.004, 0.662, 17.997], [4.37, 5.738, 17.811], [7.304, 9.016, 6.706], [2.145, 8.59, 15.196], [4.313, 2.794, 14.719], [8.299, 1.881, 14.584], [1.038, 9.783, 12.345], [3.333, 10.32, 10.508], [4.838, 9.602, 14.809], [9.539, 8.115, 12.099], [8.615, 8.724, 17.593], [1.393, 5.93, 15.051], [8.439, 8.389, 15.741]]}, "run_times": ["melt and quench of 2 cells with the learned potential PET-MAD, 64 runs (160 atoms): 2,483 to 6,581 s each on 4 vCPUs (AMD EPYC, Intel Xeon).", "r²SCAN relaxation, 122 runs (160 atoms): 119 to 1,539 s each on 16 vCPUs (AMD EPYC, Intel Xeon).", "HSE06 single point, 3 runs (160 atoms): 380 to 467 s each on 16 vCPUs (AMD EPYC)."]}